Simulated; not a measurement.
{"formula": "Cu2ZnIn2S5", "space_group": "Cm", "property": "dielectric response", "method": {"name": "r²SCAN perturbation theory, at 0 K", "program": "dft"}, "notes": ["In our tests on crystals that have gaps under 1.5 eV and no Pb or Bi, the electronic permittivity was up to 40% off.", "Our six compounds of Cu had electronic permittivities 15 to 38% too high.", "The indices and the reflectance, at normal incidence, hold well below the gap and above the vibrations, and the polarisability is by Clausius and Mossotti's relation. A single permittivity is a mean over directions, and the single index and the reflectance follow from the mean electronic permittivity. The principal indices are listed lowest first, and the birefringence is their spread.", "Tensors have x along a and y in the plane of a and b, and a Born tensor is that of the atom at its site's listed position, with a row for each direction of the field. An element's sites are numbered in the structure's order.", "The listed frequencies are harmonic, at Γ and transverse, with each degenerate set given once. Stability away from Γ wasn't calculated.", "The static permittivity is for a cell that keeps its shape, so it leaves out any part from a piezoelectric strain.", "The remaining notes are on the crystal's structure and ground state.", "r²SCAN puts Cu's and Ag's filled d levels too high, so such a compound's gap is typically 0.6 to 1.1 eV too narrow, and can close."], "caution": "Some of these results are doubtful; see the notes after them.", "values": {"static_permittivity": 11.2, "electronic_permittivity": 8.13, "ionic_permittivity": 3.09, "refractive_index": 2.85, "principal_refractive_indices": [2.83, 2.835, 2.887], "birefringence": 0.057, "reflectance_below_the_gap": 0.231, "electronic_polarisability_Å3_per_formula_unit": 35.1, "static_permittivity_tensor": [[11.2, 0, 0], [0, 11.7, 0], [0, 0, 10.8]], "electronic_permittivity_tensor": [[8.08, 0, -0.1], [0, 8.01, 0], [-0.1, 0, 8.29]], "born_charges_e": [{"site": "Cu1", "mean": 0.86, "tensor": [[0.82, 0, 0.12], [0, 0.92, 0], [-0.13, 0, 0.83]]}, {"site": "Cu2", "mean": 0.82, "tensor": [[0.84, 0, 0.01], [0, 0.89, 0], [-0.04, 0, 0.74]]}, {"site": "Zn", "mean": 2.08, "tensor": [[2.09, 0, 0.24], [0, 2.09, 0], [-0.19, 0, 2.06]]}, {"site": "In1", "mean": 2.9, "tensor": [[2.89, 0, 0.17], [0, 3.0, 0], [0.1, 0, 2.79]]}, {"site": "In2", "mean": 2.87, "tensor": [[2.96, 0, -0.01], [0, 2.92, 0], [0.03, 0, 2.72]]}, {"site": "S1", "mean": -1.84, "tensor": [[-1.29, 0, 0.2], [0, -2.66, 0], [0.25, 0, -1.58]]}, {"site": "S2", "mean": -2.05, "tensor": [[-1.9, 0, 0.45], [0, -2.51, 0], [0.69, 0, -1.73]]}, {"site": "S3", "mean": -1.8, "tensor": [[-2.37, 0, -0.25], [0, -1.28, 0], [-0.02, 0, -1.73]]}, {"site": "S4", "mean": -1.87, "tensor": [[-2.58, 0, -0.44], [0, -1.2, 0], [-0.44, 0, -1.83]]}, {"site": "S5", "mean": -1.97, "tensor": [[-1.46, 0, -0.49], [0, -2.18, 0], [-0.25, 0, -2.27]]}], "infrared_active_frequencies_cm-1": [51, 56, 67, 77, 77, 77, 85, 92, 123, 133, 141, 156, 234, 236, 245, 251, 271, 271, 282, 293, 296, 301, 303, 309, 328, 332, 351], "permittivity_that_each_adds": [0.0, 0.0, 0.14, 0.02, 0.0, 0.01, 0.02, 0.0, 0.0, 0.0, 0.04, 0.0, 0.64, 0.63, 0.06, 0.31, 0.14, 0.2, 0.2, 0.04, 0.05, 0.2, 0.01, 0.14, 0.17, 0.05, 0.0], "other_optical_frequencies_cm-1": [], "highest_polar_longitudinal_frequency_cm-1": 351}, "structure": {"cell": {"a": 20.263, "b": 3.91, "c": 5.477, "beta": 105.68}, "sites": [["Cu", "2a", 0, 0, 0], ["Cu", "2a", 0.1998, 0, 0.2017], ["Zn", "2a", 0.4062, 0, 0.4154], ["In", "2a", 0.5965, 0, 0.6031], ["In", "2a", 0.8025, 0, 0.8183], ["S", "2a", 0.1005, 0, 0.3269], ["S", "2a", 0.3004, 0, 0.5311], ["S", "2a", 0.4963, 0, 0.7749], ["S", "2a", 0.7001, 0, 0.98], ["S", "2a", 0.9073, 0, 0.1755]], "relaxed_in": "r²SCAN", "starting_structure": "a calculated one from the Materials Project"}, "ground_state": {"method": "r²SCAN", "program": "dft", "energy_above_hull_meV_per_atom": 12, "magnetic_order": "none"}, "notes_on_the_results": {"notes": ["The k-mesh may be coarse for the vibrations. It wasn't refined further, since a small error in their forces would change the static permittivity by under 4%.", "The least direct gap is only 0.32 eV in r²SCAN, whose gaps are usually too narrow, so the electronic permittivity and the figures that grow with it may be too large. In our tests r²SCAN's ε∞ was 7% above measurement in GaAs, but 29% in Cu₂O, whose band edge has d states.", "Of the 3.09 that the ions add to the mean permittivity, 0.64 comes from the vibration at 234 cm⁻¹ (kinetic energy 75% S and 10% Cu), 0.63 from that at 236 cm⁻¹ (72% S and 22% Cu) and 0.31 from that at 251 cm⁻¹ (84% S). The lowest vibration that adds 0.1 or more is at 67 cm⁻¹ (48% Cu, 36% In and 16% S), and adds 0.14. The polar vibrations' mean frequency, weighted by what each adds and taken over inverse squares, is 192 cm⁻¹.", "The lowest optical vibration's kinetic energy is 71% In and 18% S, and the highest one's 85% S and 11% In."], "on_the_method": {"known_error": "In our tests against measurements, in r²SCAN, electronic permittivities over 5, in transition metals' compounds, were typically 16% too high (12 crystals), and static ones under 20 in those compounds were 13% off (10, mostly measured at room temperature)."}}, "run_times": {"this_property": ["r²SCAN DFPT Γ-point phonons, permittivity and Born charges with their ground state (10 atoms, 192 k-points, further k-points of its own for the field's response): 1.8 min on 16 vCPUs (AMD EPYC)."]}}